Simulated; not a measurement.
{"formula": "FeRh2Ir8", "space_group": "C2/m", "property": "Mössbauer parameters", "of": {"nucleus": "193Ir"}, "method": {"name": "r²SCAN", "program": "dft", "known_error": "These runs use the DFT code's usual PAW data, as the ground state did."}, "notes": ["The hyperfine field rests on the calculated magnetic order, leaves out its orbital and dipolar parts, which can be as large, and isn't given as a value. It has hardly been tested at this nucleus, and may be several times off.", "Spin–orbit coupling is left out, which can move the gradients at and beside Ir. In our tests it moved some heavy elements' by next to nothing, and Bi's in Bi₂Se₃ by over half.", "The gradients are those of the magnetic state, whose order, uneven filling of the orbitals or slight distortion can give a site a gradient or an asymmetry that the structure's symmetry forbids.", "Where the asymmetry is near 1, the signs and Vzz's axis say little.", "The line was fitted to shifts from −2.26 to +0.26 mm/s, so one outside that range may be further off.", "The remaining notes are on the crystal's structure and ground state.", "r²SCAN puts the magnetic metals Cr, Fe and Co too low in energy beside many of their compounds, so one that has been made can seem unstable, most of all where that element is among its competing phases.", "r²SCAN can give a metal moments that are too large, or that the real one lacks, and can choose the wrong order."], "caution": "Some of these results are doubtful; see the notes after them.", "structure": {"cell": {"a": 13.775, "b": 3.823, "c": 6.041, "beta": 105.24}, "sites": [["Fe", "2a", 0, 0, 0], ["Rh", "4i", 0.2726, 0, 0.3614], ["Ir", "4i", 0.0903, 0, 0.4542], ["Ir", "4i", 0.1806, 0, 0.9081], ["Ir", "4i", 0.3641, 0, 0.8192], ["Ir", "4i", 0.4557, 0, 0.2701]], "relaxed_in": "r²SCAN", "starting_structure": "a calculated one from the Alexandria database"}, "values": {"sites": {"Ir1": {"isomer_shift_mm_per_s": 0.31, "quadrupole_splitting_mm_per_s": -0.23, "Vzz_1e21_V_per_m2": -1.48, "asymmetry": 0.38, "Vzz_axis": "along b", "contact_hyperfine_field_T": null}, "Ir2": {"isomer_shift_mm_per_s": 0.31, "quadrupole_splitting_mm_per_s": 0.48, "Vzz_1e21_V_per_m2": 2.9, "asymmetry": 0.72, "Vzz_axis": "along its bonds to Ir and Rh", "contact_hyperfine_field_T": null}, "Ir3": {"isomer_shift_mm_per_s": 0.32, "quadrupole_splitting_mm_per_s": -0.64, "Vzz_1e21_V_per_m2": -3.62, "asymmetry": 0.97, "Vzz_axis": "at 55° to its shortest bond (to Ir)", "contact_hyperfine_field_T": null}, "Ir4": {"isomer_shift_mm_per_s": 0.27, "quadrupole_splitting_mm_per_s": -0.66, "Vzz_1e21_V_per_m2": -4.2, "asymmetry": 0.3, "Vzz_axis": "at 46° to its shortest bond (to Ir)", "contact_hyperfine_field_T": null}}, "mean_isomer_shift_mm_per_s": 0.3}, "ground_state": {"method": "r²SCAN", "program": "dft", "energy_above_hull_meV_per_atom": 19, "magnetic_order": "antiferromagnetic"}, "notes_on_the_results": {"notes": ["The parameters are for atoms at rest. Velocities are for the γ ray of 73 keV. The splitting has the sign of eQVzz, for the ground level's tabulated quadrupole moment Q of +751 mb (Stone, IAEA, INDC(NDS)-0833, 2021). A site's number counts its element's sites in the structure's order.", "At Ir1, a coarser mesh of k-points changes the quadrupole splitting by 0.03 mm/s.", "At Ir1 the calculation gives a contact hyperfine field of size 8.1 T.", "At Ir2, a coarser mesh of k-points changes the quadrupole splitting by 0.03 mm/s.", "At Ir2 the calculation gives a contact hyperfine field of size 7.8 T.", "At Ir3, a coarser mesh of k-points changes the quadrupole splitting by 0.04 mm/s.", "At Ir3 the calculation gives a contact hyperfine field of size 17.1 T.", "At Ir4, a coarser mesh of k-points changes the quadrupole splitting by 0.04 mm/s.", "At Ir4 the calculation gives a contact hyperfine field of size 19.1 T.", "By Löwdin's projections in the DFT code, Ir2's d orbitals hold 7.88 electrons, and dxy + dx²−y² − (dxz + dyz)/2 − dz² is +0.05, with z along the axis of Vzz; Ir3's d orbitals hold 7.88 electrons, and dxy + dx²−y² − (dxz + dyz)/2 − dz² is +0.04, with z along the axis of Vzz; Ir4's d orbitals hold 7.90 electrons, and dxy + dx²−y² − (dxz + dyz)/2 − dz² is +0.04, with z along the axis of Vzz. These counts move charge from anions to cations, so they compare only between sites with like neighbours, and to about 0.03 electron. A positive imbalance makes Vzz more positive, but uneven p orbitals, which aren't counted, often outweigh it.", "The isomer shift is against Ir metal, from the density at the nucleus by a straight line that is fitted to the measured shifts of 7 sites. So few sites make the known error itself unsure, and five of them are complex ions, which we calculated in salts of our own choice."]}, "run_times": {"this_property": ["r²SCAN single point with electric field gradients (22 atoms, 735 k-points, spin-polarised): 7.2 min on 16 vCPUs (Intel Xeon).", "r²SCAN single point with electric field gradients on a coarser k-mesh as a check (22 atoms, 300 k-points, spin-polarised): 4.0 min on 16 vCPUs (Intel Xeon).", "r²SCAN single point (22 atoms, 320 k-points, spin-polarised): 3.0 min on 16 vCPUs (AMD EPYC).", "Together these used 3.8 vCPU-hours."]}}